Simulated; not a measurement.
{"formula": "SrPb", "space_group": "Cmcm", "property": "Bader charges", "method": {"name": "r²SCAN, with Bader's analysis of the density", "program": "our DFT code", "known_error": "In our tests on over 100 crystals, our DFT code's and VASP's mean charges of an element differed by 0.01 e in the median, and by about 0.3 e at most, in perchlorates, where our DFT code's match a calculation with all the electrons."}, "notes": ["A Bader charge is not an oxidation state: in a salt it's usually smaller, and in an alloy it also counts how the atoms share the space.", "Our own script averages the atoms' charges, and gives any maximum of the density on a bond between two like atoms of a non-metal or metalloid to those atoms.", "Electrons between the atoms, as in an electride, count as an atom's unless the density has a maximum there.", "The values leave out spin–orbit coupling."], "caution": "The crystal's structure or ground state is in some doubt; see the notes after the results.", "values": {"mean_charges_e": {"Sr": 1.33, "Pb": -1.33}, "mean_basin_volumes_Å3": {"Sr": 23.2, "Pb": 49.9}}, "structure": {"cell": {"a": 5.112, "b": 12.251, "c": 4.667}, "sites": [["Sr", "4c", 0, 0.1326, 0.25], ["Pb", "4c", 0, 0.4157, 0.25]], "relaxed_in": "r²SCAN", "starting_structure": "a measured one from the Crystallography Open Database"}, "ground_state": {"method": "r²SCAN", "program": "our DFT code", "energy_above_hull_meV_per_atom": 0, "magnetic_order": "none"}, "notes_on_the_results": {"notes": ["The remaining notes are on the crystal's structure and ground state.", "Only estimates put some other structures of this formula higher, so one may still be lower. They rest partly on a stored DFT result in our DFT code's r²SCAN+rVV10, shifted by a fit to the scale of our DFT code's r²SCAN, and partly on a structure that a learned potential relaxed, and DFT didn't."]}, "run_times": {"this_property": ["Our DFT code, r²SCAN single point with Bader charges (4 atoms, 1,512 k-points): 23 s on 4 vCPUs (AMD EPYC)."]}}